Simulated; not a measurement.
{"title": "Zn(C₂H₅)₂(g) + H* → ZnC₂H₅* + C₂H₆(g), at a surface P atom on H-covered InP(001)-2×2", "sort": "exchange with a surface group", "process": "epitaxy on InP from the vapour, or its doping, pretreatment or contamination", "equation": "Zn(C₂H₅)₂(g) + H* → ZnC₂H₅* + C₂H₆(g)", "surface": "H-covered InP(001)-2×2: rows of P dimers. One atom of each dimer bears H. The site is a surface P atom. In the equation, * marks a group on the surface.", "molecules": ["diethylzinc"], "series": [{"series": "exchange with a surface group, as the reaction changes (crystal: InP; face: (001)-2×2; cover of the other sites: H; at a surface P atom)", "what_changes": "the reaction", "here": "Zn(C₂H₅)₂(g) + H* → ZnC₂H₅* + C₂H₆(g)"}, {"series": "exchange with a surface group, as the crystal changes (reaction: Zn(C₂H₅)₂(g) + H* → ZnC₂H₅* + C₂H₆(g); face: (001)-2×2; cover of the other sites: H; at a surface P atom)", "what_changes": "the crystal", "here": "InP"}], "method": {"slab": "The slab has 7 atomic layers, and was built at the bulk's r²SCAN+rVV10 lattice constants. Its lowest two layers are held, as is the underside's ending of H on three dangling bonds in four. The top's reconstruction and cover were chosen, and weren't tested against others. For this record DFT relaxed all but the 28 held atoms of the slab's 72 (In₂₄P₃₂H₁₆), in a periodic cell of 11.77 by 11.77 Å at 90° (1.39 nm²) that is 27.5 Å high.", "dft": "Plane-wave PAW DFT in our DFT code, with a cutoff of 510 eV (around which the plane waves fade out), a 2×2 mesh of k-points shifted from Γ by 0.5 and 0.5 of a step, Gaussian smearing of 0.02 eV and a dipole correction. Each gas is one molecule in a box, at the same cutoff. Structures were converged on r²SCAN+rVV10's own forces, to 0.03 eV/Å unless a doubt says otherwise, by our optimiser, in which a learned potential only chooses the next point. Each energy is then a single point with a search for lower electronic states, magnetic ones included. The values in HSE06-D3(BJ), rev-vdW-DF2, RPBE and ωB97M-V are such single points on r²SCAN+rVV10's structures, and not those methods' own minima or saddles. RPBE has no dispersion term, so can put a state that dispersion binds, as it does a large adsorbed molecule, far too high.", "search": "Paths were searched with the potential PET-MAD (PET-MAD-S 1.6, learned from r²SCAN without spin), with D3(BJ) added. From 1 choice of reacting atoms it relaxed 112 poses with the bonds half made, tried to climb from 16 of them to saddles, and drove the bonds from 10 other starts, and found 10 paths, repeats included. 3 of the lowest paths were then tried in DFT. The record gives one that runs downhill from the gas if there is one, and otherwise the lowest, preferring those without side reactions. Each saddle has a negative curvature in DFT, and was followed down on both sides. A lower path, or another reaction altogether, may exist. Any barrier between the gas and the path's start wasn't searched for in DFT.", "zero_point_terms": "They are harmonic, from the vibrations of 20 atoms at and around the reacting bonds, with all the others held. Each is for r²SCAN+rVV10's own states, and needn't suit a method whose value is between others.", "warnings": "The optimiser's points go through the program's interface for dynamics, which can warn of a trajectory's energy whenever the search jumps to an unrelated structure. A real change of electronic state at a given structure shows against its single point, and is then listed as a doubt."}, "known_errors": ["This sort of step hasn't been checked against measurements. Where 17 of our saddles' energies from the gas were set against experiments, mostly for small molecules on silicon and metals, r²SCAN+rVV10 was off by 0.38 eV on average (70% of their mean size), and too low in 16. On the same structures the error was 0.30 eV (55%) in rev-vdW-DF2, 0.28 eV (51%) in RPBE.", "In 94 random steps of this kind, a second search with two to four times the tries found a path more than 0.1 eV lower, or one with no barrier, in 6, where barriers averaged 1.0 eV. Six slower ones hadn't ended, and neither search can find a mechanism that wasn't among its routes.", "On our structures, mostly of non-metals, VASP's single points repeated 133 of r²SCAN+rVV10's barriers to 0.008 eV on average (1% of their mean size), and 159 reaction energies to 0.012 eV (1%). A finer k-mesh moved such values by under 0.01 eV on average (under 1%), and by 0.17 eV at most.", "Energies are electronic ones, extrapolated to no smearing, with no zero-point, thermal or entropy terms and no spin–orbit coupling. They hold for this slab and coverage, and the slab's size wasn't varied for this case."], "reacting_bonds": {"site_and_mechanism": "the molecule's C atom bonds to the surface group's H atom, and the rest of the molecule stays on the surface", "bonds_to_form": ["C74–H71"], "bonds_to_break": ["Zn73–C74", "P4–H71"], "pairs_that_the_search_drew_together": ["Zn73–P4"]}, "outcome": "One saddle was found on the path.", "values": [{"quantity": "barrier", "definition": "The energy of the saddle less that of the adsorbed complex. The path itself starts 0.07 eV above the latter, and no barrier between those two was calculated.", "eV": {"r²SCAN+rVV10": 0.97, "HSE06-D3(BJ)": 1.04, "rev-vdW-DF2": 0.94, "RPBE": 0.85, "ωB97M-V": 1.34}, "agreement": "The slab's 4 methods with dispersion span 0.40 eV, or 41% of r²SCAN+rVV10's value.", "zero_point_term_to_add_eV": {"r²SCAN+rVV10": -0.07}}, {"quantity": "saddle's energy from the gas", "definition": "The energy of the saddle less that of the reactants apart. It's negative where the saddle lies below the gas's level.", "eV": {"r²SCAN+rVV10": 0.18, "HSE06-D3(BJ)": 0.15, "rev-vdW-DF2": 0.33, "RPBE": 1.17, "ωB97M-V": 0.55}, "agreement": "The slab's 4 methods with dispersion agree on the sign, and span 0.40 eV, or 222% of r²SCAN+rVV10's value. RPBE, without dispersion, has the same sign as r²SCAN+rVV10.", "zero_point_term_to_add_eV": {"r²SCAN+rVV10": -0.06}}, {"quantity": "reverse barrier", "definition": "The energy of the saddle less that of the path's end.", "eV": {"r²SCAN+rVV10": 1.83, "HSE06-D3(BJ)": 1.93, "rev-vdW-DF2": 1.81, "RPBE": 2.01, "ωB97M-V": 2.17}, "agreement": "The slab's 4 methods with dispersion span 0.36 eV, or 20% of r²SCAN+rVV10's value.", "zero_point_term_to_add_eV": {"r²SCAN+rVV10": -0.17}}, {"quantity": "largest rise", "definition": "Each method's own largest rise from one state to a later one, between the reactants and the products, among the states that it calculated. In r²SCAN+rVV10 it's from the adsorbed complex to the saddle.", "eV": {"r²SCAN+rVV10": 0.97, "HSE06-D3(BJ)": 1.04, "rev-vdW-DF2": 0.94, "RPBE": 1.17, "ωB97M-V": 1.34}, "agreement": "The slab's 4 methods with dispersion span 0.40 eV, or 41% of r²SCAN+rVV10's value.", "zero_point_term_to_add_eV": {"r²SCAN+rVV10": -0.07}}, {"quantity": "adsorption energy", "definition": "The energy of the adsorbed complex less that of the reactants apart. It's negative where the gas binds, before it reacts. Only places near the reacting sites were searched.", "eV": {"r²SCAN+rVV10": -0.8, "HSE06-D3(BJ)": -0.89, "rev-vdW-DF2": -0.62, "RPBE": 0.31, "ωB97M-V": -0.79}, "agreement": "The slab's 4 methods with dispersion agree on the sign, and span 0.27 eV, or 34% of r²SCAN+rVV10's value. RPBE, without dispersion, has the opposite sign to r²SCAN+rVV10.", "zero_point_term_to_add_eV": {"r²SCAN+rVV10": 0.01}}, {"quantity": "reaction energy", "definition": "The energy of the products apart less that of the reactants apart. It's negative where the step releases energy. The surface after was relaxed from this path's end, and may not be in its lowest form.", "eV": {"r²SCAN+rVV10": -1.36, "HSE06-D3(BJ)": -1.46, "rev-vdW-DF2": -1.25, "RPBE": -1.06, "ωB97M-V": -1.27}, "agreement": "The slab's 4 methods with dispersion agree on the sign, and span 0.21 eV, or 15% of r²SCAN+rVV10's value. RPBE, without dispersion, has the same sign as r²SCAN+rVV10.", "zero_point_term_to_add_eV": {"r²SCAN+rVV10": 0.09}}, {"quantity": "reaction energy before anything leaves", "definition": "The energy of the path's end less that of the reactants apart.", "eV": {"r²SCAN+rVV10": -1.65, "HSE06-D3(BJ)": -1.78, "rev-vdW-DF2": -1.49, "RPBE": -0.85, "ωB97M-V": -1.62}, "agreement": "The slab's 4 methods with dispersion agree on the sign, and span 0.29 eV, or 18% of r²SCAN+rVV10's value. RPBE, without dispersion, has the same sign as r²SCAN+rVV10.", "zero_point_term_to_add_eV": {"r²SCAN+rVV10": 0.11}}, {"quantity": "desorption energy of what leaves", "definition": "The energy of the products apart less that of the path's end. It includes the surface's relaxation afterwards, and no barrier to it was searched for.", "eV": {"r²SCAN+rVV10": 0.29, "HSE06-D3(BJ)": 0.33, "rev-vdW-DF2": 0.24, "RPBE": -0.21, "ωB97M-V": 0.35}, "agreement": "The slab's 4 methods with dispersion agree on the sign, and span 0.11 eV, or 38% of r²SCAN+rVV10's value. RPBE, without dispersion, has the opposite sign to r²SCAN+rVV10.", "zero_point_term_to_add_eV": {"r²SCAN+rVV10": -0.02}}], "rate_constants": {"about": "log₁₀ of rates in s⁻¹ over one saddle at one site, by harmonic transition-state theory. Each takes its method's energies, and r²SCAN+rVV10's quantum vibrations of the atoms that the zero-point terms cover, with those under 50 cm⁻¹ raised to that. The spread is that of the methods with dispersion. It isn't the whole error, since tunnelling, other paths, anharmonic motion and the other atoms' entropy are left out. None is given where a barrier is too low for the theory, or from a molecule that the method binds by under 3kT. They haven't been checked against measurements, and aren't rates of growth or etching.", "tables": [{"of": "From the gas over the saddle. It's for a free site and an ideal gas at 1 Torr, and holds while adsorbed molecules mostly desorb again. None is given where they would mostly fill the site.", "rates": [{"celsius": 400, "log10_per_second": {"r²SCAN+rVV10": -0.7, "HSE06-D3(BJ)": -0.5, "rev-vdW-DF2": -1.8, "RPBE": -8.1, "ωB97M-V": -3.5}, "spread_in_decades": 3.0}, {"celsius": 550, "log10_per_second": {"r²SCAN+rVV10": -0.4, "HSE06-D3(BJ)": -0.2, "rev-vdW-DF2": -1.3, "RPBE": -6.4, "ωB97M-V": -2.7}, "spread_in_decades": 2.5}, {"celsius": 700, "log10_per_second": {"r²SCAN+rVV10": -0.1, "HSE06-D3(BJ)": 0.0, "rev-vdW-DF2": -0.9, "RPBE": -5.2, "ωB97M-V": -2.0}, "spread_in_decades": 2.0}]}, {"of": "From the adsorbed complex over the saddle. The molecule can desorb instead, so this doesn't rank gases by how readily they react.", "rates": [{"celsius": 400, "log10_per_second": {"r²SCAN+rVV10": 5.7, "HSE06-D3(BJ)": 5.2, "rev-vdW-DF2": 5.9, "RPBE": null, "ωB97M-V": 2.9}, "spread_in_decades": 3.0}, {"celsius": 550, "log10_per_second": {"r²SCAN+rVV10": 7.0, "HSE06-D3(BJ)": 6.6, "rev-vdW-DF2": 7.1, "RPBE": null, "ωB97M-V": 4.7}, "spread_in_decades": 2.4}, {"celsius": 700, "log10_per_second": {"r²SCAN+rVV10": 7.8, "HSE06-D3(BJ)": 7.5, "rev-vdW-DF2": 8.0, "RPBE": null, "ωB97M-V": 5.9}, "spread_in_decades": 2.1}]}, {"of": "Backwards from the path's end over the saddle. The molecule can desorb instead, so this doesn't rank gases by how readily they react.", "rates": [{"celsius": 400, "log10_per_second": {"r²SCAN+rVV10": -1.3, "HSE06-D3(BJ)": -2.0, "rev-vdW-DF2": -1.1, "RPBE": null, "ωB97M-V": -3.8}, "spread_in_decades": 2.7}, {"celsius": 550, "log10_per_second": {"r²SCAN+rVV10": 1.0, "HSE06-D3(BJ)": 0.4, "rev-vdW-DF2": 1.1, "RPBE": null, "ωB97M-V": -1.1}, "spread_in_decades": 2.2}, {"celsius": 700, "log10_per_second": {"r²SCAN+rVV10": 2.6, "HSE06-D3(BJ)": 2.1, "rev-vdW-DF2": null, "RPBE": null, "ωB97M-V": 0.9}}]}]}, "states": {"about": "All of these are r²SCAN+rVV10's, unless a key names another method. An atom's number is its place in the cell, and a bonded neighbour is any atom within about 1.3 times the sum of the covalent radii, which at a saddle can be a mere contact. Energies count from the surface before the step, with any arriving gas far away. An imaginary wavenumber is from DFT's curvature along a direction that the optimiser's model gave, so its size is a lower limit. Stiff vibrations are the harmonic ones above 1300 cm⁻¹, of the atoms around the reacting bonds alone. Bader's charges are left out where their basins were doubtful, and on a slab with covalent bonds between like atoms, where their signs can mislead. Löwdin's are on another scale, and are too positive by the electrons that their orbitals miss, as their mean shows. A slab's gap and edges are those of the whole thin slab at its k-points, surface states and underside included, so they aren't the material's own. Those points omit Γ, so they can overstate even the slab's gap, and serve only to compare states. Where a molecule has no bound empty level, its LUMO is a state of its box. The dipole is the whole cell's, and is positive where its positive end is on top.", "in_order": [{"state": "the surface before the step", "is": "a minimum", "lengths_Å": {"P4–H71": 1.42}, "stiff_vibrations_per_cm": [2394], "bonded_neighbours_Å": {"P4": "H71 1.42, P5 2.24, In14 2.64, In12 2.64", "H71": "P4 1.42"}, "loewdin_charges_e": {"P4": 0.06, "H71": 0.06, "mean of all atoms": 0.03}, "gap_eV": {"r²SCAN+rVV10": 1.47, "HSE06-D3(BJ)": 1.91}, "band_edges_from_the_vacuum_eV": {"r²SCAN+rVV10": {"highest_filled": -5.06, "lowest_empty": -3.59}, "HSE06-D3(BJ)": {"highest_filled": -5.31, "lowest_empty": -3.4}}, "dipole_e_Å": -0.2}, {"state": "the arriving gas", "is": "a molecule of ZnC₄H₁₀", "lengths_Å": {"Zn73–C74": 1.93}, "bonded_neighbours_Å": {"Zn73": "C81 1.93, C74 1.93", "C74": "H80 1.10, H79 1.10, C75 1.53, Zn73 1.93"}, "loewdin_charges_e": {"Zn73": 1.12, "C74": -0.78, "mean of all atoms": 0.04}, "homo_lumo_gap_eV": {"r²SCAN+rVV10": 5.11, "HSE06-D3(BJ)": 5.47}}, {"state": "the adsorbed complex", "is": "a minimum off the path, the lowest that was found with the gas whole, which may lie at another site", "energy_eV": -0.8, "lengths_Å": {"Zn73–C74": 1.98, "Zn73–P1": 2.66, "Zn73–In12": 3.44}, "bonded_neighbours_Å": {"P1": "P3 2.24, In9 2.57, In12 2.57, Zn73 2.66", "In12": "P19 2.53, P1 2.57, P18 2.59, P4 2.64", "Zn73": "C81 1.95, C74 1.98, P1 2.66", "C74": "H79 1.10, H80 1.10, C75 1.53, Zn73 1.98"}, "loewdin_charges_e": {"P1": -0.31, "In12": 0.27, "Zn73": 1.19, "C74": -0.74, "mean of all atoms": 0.03}, "gap_eV": {"r²SCAN+rVV10": 1.51, "HSE06-D3(BJ)": 1.96}, "dipole_e_Å": -0.3, "other_bonds_since_the_reactants": "P1–Zn73 formed"}, {"state": "the path's start", "is": "a minimum", "energy_eV": -0.72, "lengths_Å": {"C74–H71": 3.97, "Zn73–C74": 1.97, "P4–H71": 1.42, "Zn73–P4": 3.8}, "other_bonds_since_the_reactants": "P6–Zn73 formed"}, {"state": "the saddle", "is": "a saddle", "energy_eV": 0.18, "lengths_Å": {"C74–H71": 1.58, "Zn73–C74": 2.12, "P4–H71": 1.69, "Zn73–P4": 3.2}, "angles_deg": {"Zn73–C74–H71": 61, "P4–H71–C74": 157}, "imaginary_wavenumber_per_cm": 1040, "bonded_neighbours_Å": {"P4": "H71 1.69, P5 2.24, In14 2.58, In12 2.62", "H71": "P4 1.69", "Zn73": "C81 1.96, C74 2.12, P6 2.46", "C74": "H79 1.10, H80 1.11, C75 1.52, Zn73 2.12"}, "loewdin_charges_e": {"P4": -0.13, "H71": 0.06, "Zn73": 1.26, "C74": -0.65, "mean of all atoms": 0.03}, "gap_eV": {"r²SCAN+rVV10": 1.47, "HSE06-D3(BJ)": 1.91}, "dipole_e_Å": -0.18, "other_bonds_since_the_reactants": "P6–Zn73 formed"}, {"state": "the path's end", "is": "a minimum", "energy_eV": -1.65, "lengths_Å": {"C74–H71": 1.1, "Zn73–C74": 3.41, "P4–H71": 3.32, "Zn73–P4": 2.24}, "bonded_neighbours_Å": {"P4": "Zn73 2.24, P5 2.26, In14 2.62, In12 2.63", "H71": "C74 1.10", "Zn73": "C81 1.93, P4 2.24", "C74": "H79 1.09, H80 1.09, H71 1.10, C75 1.52"}, "loewdin_charges_e": {"P4": -0.39, "H71": 0.16, "Zn73": 1.14, "C74": -0.42, "mean of all atoms": 0.03}, "gap_eV": {"r²SCAN+rVV10": 1.48, "HSE06-D3(BJ)": 1.92}, "dipole_e_Å": -0.05}, {"state": "the surface after the step", "is": "a minimum", "lengths_Å": {"Zn73–P4": 2.25}, "bonded_neighbours_Å": {"P4": "Zn73 2.25, P5 2.27, In12 2.61, In14 2.62", "Zn73": "C81 1.93, P4 2.25, P5 2.79"}, "loewdin_charges_e": {"P4": -0.39, "Zn73": 1.15, "mean of all atoms": 0.03}, "gap_eV": {"r²SCAN+rVV10": 1.47, "HSE06-D3(BJ)": 1.91}, "band_edges_from_the_vacuum_eV": {"r²SCAN+rVV10": {"highest_filled": -4.94, "lowest_empty": -3.47}, "HSE06-D3(BJ)": {"highest_filled": -5.21, "lowest_empty": -3.3}}, "dipole_e_Å": -0.12, "other_bonds_since_the_reactants": "P5–Zn73 formed"}, {"state": "the leaving gas", "is": "a molecule of C₂H₆", "lengths_Å": {"C74–H71": 1.09}, "bonded_neighbours_Å": {"H71": "C74 1.09", "C74": "H80 1.09, H71 1.09, H79 1.09, C75 1.52"}, "loewdin_charges_e": {"H71": 0.2, "C74": -0.44, "mean of all atoms": 0.04}, "homo_lumo_gap_eV": {"r²SCAN+rVV10": 8.37, "HSE06-D3(BJ)": 8.78}}]}, "structures": {"about": "Positions in Å of the reacting groups and the atoms that hold them, with the vacuum along +z. The slab is periodic in its plane, so two bonded atoms may be printed a cell apart. The minima and saddles are r²SCAN+rVV10's.", "the path's start": "P4 6.65 5.21 15.48; P5 5.09 6.78 15.83; P6 9.70 8.08 15.72; In12 5.69 3.05 14.30; In14 8.79 6.17 14.26; H71 7.00 4.90 16.81; Zn73 9.40 6.51 17.76; C74 10.91 5.30 17.38; C75 10.63 3.87 17.84; H76 11.50 3.20 17.72; H77 10.34 3.83 18.89; H78 9.81 3.41 17.27; H79 11.19 5.32 16.31; H80 11.78 5.71 17.91; C81 7.84 7.25 18.67; C82 7.10 6.30 19.61; H83 6.26 6.79 20.12; H84 6.69 5.44 19.08; H85 7.76 5.90 20.39; H86 8.19 8.13 19.22; H87 7.14 7.64 17.92", "the saddle": "P4 6.75 5.18 15.58; P5 5.17 6.73 15.88; P6 9.62 7.98 15.66; In12 5.75 3.09 14.35; In14 8.66 6.11 14.11; H71 7.90 5.24 16.82; Zn73 8.56 6.88 17.60; C74 9.23 4.87 17.59; C75 8.58 3.79 18.45; H76 9.29 2.99 18.69; H77 8.20 4.20 19.38; H78 7.74 3.33 17.92; H79 9.67 4.47 16.68; H80 10.07 5.32 18.15; C81 7.44 7.90 18.83; C82 6.69 7.01 19.82; H83 6.04 7.59 20.48; H84 6.06 6.28 19.31; H85 7.37 6.45 20.46; H86 8.06 8.63 19.36; H87 6.72 8.48 18.24", "the path's end": "P4 6.69 5.18 15.51; P5 5.10 6.77 15.78; P6 9.70 8.01 15.80; In12 5.71 3.06 14.30; In14 8.77 6.16 14.27; H71 9.55 3.75 16.37; Zn73 6.89 5.49 17.72; C74 9.98 4.12 17.31; C75 9.49 3.31 18.50; H76 9.89 3.70 19.44; H77 8.40 3.33 18.57; H78 9.80 2.26 18.41; H79 11.07 4.06 17.22; H80 9.72 5.18 17.40; C81 7.01 5.87 19.61; C82 6.23 4.90 20.50; H83 6.32 5.16 21.56; H84 5.16 4.91 20.26; H85 6.57 3.87 20.39; H86 8.08 5.86 19.88; H87 6.67 6.90 19.76"}, "run_times": ["relaxations with the learned potential PET-MAD and D3(BJ) (72 atoms): 21 s on 8 vCPUs (AMD EPYC).", "search for the step's paths with the learned potential PET-MAD and D3(BJ) (87 atoms): 1,086 s on 16 vCPUs (AMD EPYC).", "r²SCAN+rVV10 relaxation in our DFT code, with the learned potential PET-MAD choosing the steps, 5 runs (72 to 87 atoms): 38 to 367 s each on 16 vCPUs (AMD EPYC, AMD EPYC 9755).", "r²SCAN+rVV10 single point in our DFT code, with a search for lower electronic states, 8 runs (72 to 87 atoms): 74 to 281 s each on 16 vCPUs (AMD EPYC, Intel Xeon).", "r²SCAN+rVV10 relaxation of a molecule in our DFT code, with the learned potential PET-MAD choosing the steps, 2 runs (8 to 15 atoms): 31 to 81 s each on 8 vCPUs (AMD EPYC, Intel Xeon).", "r²SCAN+rVV10 single point of a molecule in our DFT code, with a search for lower electronic states, 2 runs (8 to 15 atoms): 25 to 66 s each on 8 vCPUs (AMD EPYC, Intel Xeon).", "r²SCAN+rVV10 search for saddles and their ends in our DFT code, with the learned potential PET-MAD choosing the steps (87 atoms): 951 s on 16 vCPUs (AMD EPYC).", "rev-vdW-DF2 single point of a molecule in our DFT code, with a search for lower electronic states, 2 runs (8 to 15 atoms): 20 to 42 s each on 8 vCPUs (AMD EPYC, Intel Xeon).", "RPBE single point of a molecule in our DFT code, with a search for lower electronic states, 2 runs (8 to 15 atoms): 10 to 42 s each on 8 vCPUs (AMD EPYC, Intel Xeon).", "HSE06-D3(BJ) single point of a molecule in our DFT code, with a search for lower electronic states, 2 runs (8 to 15 atoms): 30 to 49 s each on 8 vCPUs (AMD EPYC, Intel Xeon).", "ωB97M-V single point of a molecule in our DFT code, with a search for lower electronic states, 2 runs (8 to 15 atoms): 63 to 89 s each on 8 vCPUs (AMD EPYC, Intel Xeon).", "rev-vdW-DF2 single point in our DFT code, with a search for lower electronic states (72 atoms): 45 s on 16 vCPUs (AMD EPYC).", "RPBE single point in our DFT code, with a search for lower electronic states (72 atoms): 36 s on 16 vCPUs (AMD EPYC).", "HSE06-D3(BJ) single point in our DFT code, with a search for lower electronic states (72 atoms): 21 s on one H200.", "ωB97M-V single point in our DFT code, with a search for lower electronic states (72 atoms): 55 s on one H200.", "rev-vdW-DF2 single points on 4 structures in our DFT code, with a search for lower electronic states (87 atoms): 322 s on 16 vCPUs (Intel Xeon).", "RPBE single points on 4 structures in our DFT code, with a search for lower electronic states (87 atoms): 752 s on 16 vCPUs (Intel Xeon).", "HSE06-D3(BJ) single points on 4 structures in our DFT code, with a search for lower electronic states (87 atoms): 2,780 s on 16 vCPUs (AMD EPYC).", "ωB97M-V single points on 4 structures in our DFT code, with a search for lower electronic states (87 atoms): 8,600 s on 16 vCPUs (AMD EPYC).", "r²SCAN+rVV10 force constants by finite differences in our DFT code, 5 runs (72 to 87 atoms): 269 to 2,491 s each on 16 vCPUs (AMD EPYC, Intel Xeon).", "r²SCAN+rVV10 force constants by finite differences in our DFT code, 2 runs (8 to 15 atoms): 327 to 598 s each on 8 vCPUs (Intel Xeon)."]}